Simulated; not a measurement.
{"formula": "Fe3O4", "space_group": "Fd-3m", "property": "sound speeds, the Debye temperature, and rough estimates of the thermal conductivity", "method": {"name": "Christoffel's equation for sound, starting from the crystal as relaxed in vdW-DF-cx", "program": "VASP 6.6.1", "in_general": "The elastic constants, from strained cells in the ground state's own method, give the speeds and the Debye temperature. Cahill's model gives the conductivity of a glass, and Slack's formula a rough one for the crystal, with no scattering calculated and the anharmonicity guessed from Poisson's ratio. In our test on 51 measured crystals, with r²SCAN's elastic constants, Slack's was typically off by a factor of 2.6, either way. The ground state's own program gives the stresses. Our own scripts fit the elastic constants to them, and apply the published formulas.", "caveats": ["The ground state's runs didn't search the filling of the open d or f shell, so a state of lower energy, perhaps with a gap, may have been missed."]}, "values": {"longitudinal_sound_speed_of_a_polycrystal_in_km/s": null, "shear_sound_speed_of_a_polycrystal_in_km/s": null, "Debye_mean_of_the_sound_speeds_in_km/s": null, "highest_sound_speed_in_any_direction_in_km/s": null, "lowest_sound_speed_in_any_direction_in_km/s": null, "acoustic_impedance_of_a_polycrystal_in_MRayl": null, "Debye_temperature_from_the_elastic_constants_in_K": null, "least_lattice_thermal_conductivity_at_300_K_by_Cahill's_model_in_W/(m_K)": null, "lattice_thermal_conductivity_at_300_K_by_Slack's_formula_in_W/(m_K)": null}, "structure": {"origin_choice": 2, "cell": {"a": 8.294}, "sites": [["Fe", "8a", 0.125, 0.125, 0.125], ["Fe", "16d", 0.5, 0.5, 0.5], ["O", "32e", 0.2545, 0.2545, 0.2545]], "relaxed_in": "vdW-DF-cx", "starting_structure": "a measured one from the Crystallography Open Database"}, "notes_on_the_results": {"notes": ["Sound, from the elastic constants by VASP's vdW-DF-cx: not settled. The energy jumps in a strained cell, as it does where the electrons end in another state, so the stresses give no reliable elastic constants."]}, "run_times": {"this_calculation": ["The learned potential PET-OMat, finite-difference Hessian to precondition DFT's relaxation, 3 runs (14 atoms): 8 s each on 4 vCPUs (Intel Xeon), summing to 24 s.", "VASP, vdW-DF-cx relaxation in a fixed cell for the elastic constants, 3 runs (14 atoms, 10×10×10 k-mesh, spin-polarised): from 9.5 min (3 steps) to 1.9 h (8 steps) on 16 vCPUs (AMD EPYC), summing to 3.6 h.", "VASP, vdW-DF-cx single point for the elastic constants (14 atoms, 10×10×10 k-mesh, spin-polarised): 4.6 min on 16 vCPUs (AMD EPYC).", "Together these used 58 vCPU-hours."]}}